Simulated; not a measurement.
{"formula": "Gd2O3", "space_group": "R-3c", "property": "orbital make-up of the electronic states", "method": {"name": "r²SCAN, with Löwdin's projections of the states", "program": "our DFT code", "known_error": "In our tests on 61 crystals, our DFT code and VASP agreed within 0.05 eV on a centre and 1 point on a share nine times in ten, but another choice of orbitals often changes a share by 10 to 60% of itself, and typically moves a centre by 0.1 eV, or by 0.3 for an early metal's d and 0.7 for a metal's p."}, "notes": ["Our DFT code projects the states on free atoms' orbitals, made orthogonal by Löwdin's method, and our own script averages over energy, so counts and shares are approximate.", "A shell's centre is the mean energy of the middle 80% of its filled states, over all its element's atoms, and its marks are the means around their 10% and 90% points. Its count includes its share of the bonds, so a formally empty shell has one too.", "What a shell has below the lowest energy that is counted, as in the 2s bands of N, O and F, is left out, so its count can be short.", "r²SCAN puts Gd's filled 4f states about 3 eV too high, and its empty ones too low.", "Energies are from the valence-band top, and states are counted down to −12 eV. A shell may have gaps between its marks, so its centre is a mean and needn't be a level. Weight in a distant band can pull a mark far out, and the centre too.", "The shares of the highest filled and the lowest empty state are means over any states that are degenerate with them. Those within 0.3 eV can differ, since a flatter band nearby can outweigh that state.", "The d shell of Gd is wide enough to take in part of the neighbours' states, so its weight in the filled states can be too high.", "These states are calculated without spin–orbit coupling, which would split Gd 4f.", "The remaining notes are on the crystal's structure and ground state.", "The gap in r²SCAN is typically 20 to 30% too narrow, by our tests.", "r²SCAN can choose the wrong magnetic order, or give one to a crystal that really has none."], "caution": "Some of these results are doubtful; see the notes after them.", "structure": {"cell": {"a": 5.899, "c": 15.235}, "sites": [["Gd", "12c", 0, 0, 0.1406], ["O", "18e", 0.2907, 0, 0.25]], "relaxed_in": "r²SCAN", "starting_structure": "a calculated one from the Alexandria database"}, "values": {"filled_shells": {"Gd 5d": {"electrons_per_atom": 1.2, "centre_eV": -1.99, "lower_mark_eV": -2.8, "upper_mark_eV": -0.9}, "Gd 4f": {"electrons_per_atom": 7.1, "centre_eV": -1.93, "lower_mark_eV": -2.3, "upper_mark_eV": -1.2}, "O 2p": {"electrons_per_atom": 4.9, "centre_eV": -1.43, "lower_mark_eV": -2.7, "upper_mark_eV": -0.2}}, "shares_within_0.3_eV_of_the_valence_band_top_percent": {"O 2p": 82, "Gd 4f": 12, "Gd 5d": 2, "the rest": 3}, "shares_within_0.3_eV_of_the_conduction_band_bottom_percent": {"Gd 4f": 30, "Gd 5d": 24, "O 2p": 3, "the rest": 43}, "shares_of_the_highest_filled_state_percent": {"O 2p": 86, "Gd 4f": 10, "Gd 5d": 1, "the rest": 4}, "shares_of_the_lowest_empty_state_percent": {"Gd 5d": 17, "Gd 4f": 15, "O 2p": 1, "the rest": 66}}, "ground_state": {"method": "r²SCAN", "program": "our DFT code", "energy_above_hull_meV_per_atom": 49, "magnetic_order": "antiferromagnetic"}, "notes_on_the_results": {"notes": ["The rest of the states lies in shells that aren't named, such as most elements' outer s, or in no orbital, as between the atoms. At the conduction-band bottom it is so large that the named shells are a poor description. Most metals' empty p shells aren't projected on, so their neighbours' counts and shares take in part of that weight.", "The remaining notes are on the crystal's structure and ground state.", "The crystal lies 49 meV per atom above another structure of this formula, a measured one (COD 4004084) in space group Ia-3."]}, "run_times": {"this_property": ["Our DFT code, r²SCAN single point with density of states (10 atoms, 5×5×5 k-mesh, 12×12×12 k-mesh for the density of states, spin-polarised): 60 s on 16 vCPUs (AMD EPYC)."]}}